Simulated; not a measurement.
{"formula": "CuSi64", "space_group": "R-3m", "property": "orbital make-up of the electronic states", "method": {"name": "r²SCAN, with Löwdin's projections of the states", "program": "our DFT code", "known_error": "In our tests on 61 crystals, our DFT code and VASP agreed within 0.05 eV on a centre and 1 point on a share nine times in ten, but another choice of orbitals often changes a share by 10 to 60% of itself, and typically moves a centre by 0.1 eV, or by 0.3 for an early metal's d and 0.7 for a metal's p."}, "notes": ["Our DFT code projects the states on free atoms' orbitals, made orthogonal by Löwdin's method, and our own script averages over energy, so counts and shares are approximate.", "A shell's centre is the mean energy of the middle 80% of its filled states, over all its element's atoms, and its marks are the means around their 10% and 90% points. Its count includes its share of the bonds, so a formally empty shell has one too.", "Energies are from the Fermi level, and states are counted down to −12 eV, or −17 for Si 3p. A shell may have gaps between its marks, so its centre is a mean and needn't be a level. Weight in a distant band can pull a mark far out, and the centre too.", "Densities of states are of both spins, and are converged to about 5%, except beside narrow peaks and in dips. Those at the Fermi level are averaged over about 0.1 eV, so beside a steep edge they take in its tail."], "caution": "Some of these results are doubtful; see the notes after them.", "values": {"filled_shells": {"Cu 3d": {"electrons_per_atom": 9.7, "centre_eV": -4.88, "lower_mark_eV": -6.5, "upper_mark_eV": -3.3}, "Si 3p": {"electrons_per_atom": 2.8, "centre_eV": -4.59, "lower_mark_eV": -9.4, "upper_mark_eV": -2.2}}, "states_at_the_fermi_level_per_eV_per_atom": 0.1, "mean_states_per_eV_per_atom_in_ranges_from_the_fermi_level": {"−1.5 to 0 eV": 0.054, "−0.3 to 0 eV": 0.051, "0 to 0.3 eV": 0.16, "0 to 1.5 eV": 0.35}, "shares_at_the_fermi_level_percent": {"Si 3p": 53, "the rest": 47}, "states_at_the_fermi_level_per_eV_per_atom_of_its_element": {"Cu 3d": 0.011, "Si 3p": 0.054}}, "structure": {"cell": {"a": 15.425, "c": 18.892}, "sites": [["Cu", "3a", 0, 0, 0], ["Si", "6c", 0, 0, 0.186], ["Si", "6c", 0, 0, 0.3113], ["Si", "18h", 0.0831, 0.9169, 0.3538], ["Si", "18h", 0.083, 0.917, 0.4787], ["Si", "18h", 0.0839, 0.9161, 0.8535], ["Si", "18h", 0.0867, 0.9133, 0.9783], ["Si", "18h", 0.1649, 0.8351, 0.6434], ["Si", "18h", 0.1665, 0.8335, 0.5189], ["Si", "36i", 0.0003, 0.2505, 0.8119], ["Si", "36i", 0.0004, 0.2501, 0.3128]], "relaxed_in": "r²SCAN", "starting_structure": "a calculated one from the Open Quantum Materials Database"}, "ground_state": {"method": "r²SCAN", "program": "our DFT code", "energy_above_hull_meV_per_atom": 30, "magnetic_order": "none"}, "notes_on_the_results": {"notes": ["Within 1.5 eV of the Fermi level the density of states, per eV and atom and averaged over about 0.1 eV, is highest (0.69) at the upper end of that range. Unaveraged, it is under 0.002, as in a gap or a very light band, from about −0.90 to −0.25 eV.", "The rest of the states lies in shells that aren't named, such as most elements' outer s, or in no orbital, as between the atoms. At the Fermi level it is so large that the named shells are a poor description. Most metals' empty p shells aren't projected on, so their neighbours' counts and shares take in part of that weight.", "The remaining notes are on the crystal's structure and ground state.", "The ground state's Fermi level lies about 0.2 eV above a gap of about 0.6 eV, with 1 electron between them for every 65 atoms."]}, "run_times": {"this_property": ["Our DFT code, r²SCAN single point with density of states (65 atoms, 4×4×4 k-mesh, 6×6×6 k-mesh for the density of states): 2.6 min on 16 vCPUs (AMD EPYC)."]}}